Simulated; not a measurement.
{"material": "amorphous C₅₅Si₄₅ at 2.660 g/cm³", "family": "covalent amorphous films", "design": {"base": "Si", "second": "C", "second_percent": 55, "third": null, "third_percent": 0, "fourth": null, "fourth_percent": 0, "packing": 101}, "nominal_atomic_percent": {"C": 55.0, "Si": 45.0}, "method": "One cell of this glass, which learned potentials quenched from the melt and DFT then relaxed. One cell's values scatter about the glass's. Springs hindered gas molecules from forming while it was hot, and where there is Si they also hinder any O from bonding to C or H. The density is an input. So fast a quench leaves far more dangling bonds than a real film has, and the composition may really crystallise or unmix. VASP then calculated the cells in r²SCAN+rVV10 at one k-point, without spin. A cell counts as relaxed if no force is over 0.15 eV/Å. A learned potential proposes how the ions follow a strain or a field, and directions in which it slides are pinned. That can leave one cell's modulus a fifth too high. The moduli are Voigt's averages, an upper bound. Neighbours are counted within 0.4 Å of the sum of their covalent radii but not across four-membered rings, and their means are over the atoms other than hydrogen. The mean bond length averages each kind of bond's median, and leaves out bonds to hydrogen. The formation energy is from the elements' crystals and molecules, whose runs had their own cutoff and k-meshes, with no correction. The electrons' responses are plain r²SCAN's. The spectrum is of independent electrons on a finer mesh, with the empty bands raised by HSE06's shift. The index is at 633 nm, from ε∞ in a finite field, with that spectrum's dispersion. A defect's absorption can pull a cell's index below √ε∞.", "check_against_measurements": {"summary": "Against measurements on deposited films, at their measured densities, this method's mean error, and its root-mean-square error in a change, were: Young's modulus 15% high and 31% (9 cases, and 4 with no value); index 31% high and 76% (10 cases, and 7 with no value); dielectric constant κ 4% low and 23% (13 cases, and 1 with no value). Over amorphous materials of all sorts, they were 1% high and 2% for 50 bond lengths, and 1% high and 13% for 53 coordination numbers. The index did no better than predicting no change. No formation energy or thermal conductivity was compared.", "properties": {"Young's modulus": {"bar": "missed, with an error in a change of 31%, against a bar of 22% and 143% for predicting no change", "least_change_taken_as_resolved": "37%"}, "dielectric constant κ": {"bar": "missed, with an error in a change of 23%, against a bar of 15% and 40% for predicting no change", "least_change_taken_as_resolved": "27%"}, "mean bond length": {"bar": "missed, with an error in a change of 2.7% among films, against a bar of 2% and 22% for predicting no change", "least_change_taken_as_resolved": "4%"}, "mean coordination number": {"bar": "missed, with an error in a change of 13% (15% among films), against a bar of 10% and 69% for predicting no change", "least_change_taken_as_resolved": "17%"}}, "failed": {"refractive index": "an error in a change of 76%, against a bar of 3.5% and 18% for predicting no change"}}, "atoms_in_the_cell": {"C": 55, "Si": 45}, "density_g_per_cm3": 2.66, "youngs_modulus_gpa": 277.416, "mean_coordination": 3.9, "mean_bond_length_angstrom": 1.909, "formation_energy_ev_per_atom": 0.261, "pressure_gpa": -13.107, "static_dielectric_constant": 11.075, "refractive_index": 2.931, "bulk_modulus_gpa": 126.031, "shear_modulus_gpa": 122.411, "electronic_dielectric_constant": 7.469, "hse06_gap_between_levels_at_gamma_ev": 0.805, "failures": [], "structure_from_the_learned_potential": {"cubic_cell_side_angstrom": 10.631, "positions_angstrom": {"C": [[2.379, 7.607, 7.083], [4.912, 7.423, 5.203], [7.33, 2.339, 10.253], [2.029, 5.115, 1.481], [8.141, 4.036, 2.557], [6.577, 9.09, 9.91], [5.217, 1.867, 5.557], [9.865, 4.251, 10.453], [5.633, 7.953, 2.268], [9.754, 9.603, 9.765], [1.839, 10.586, 9.055], [10.221, 7.156, 7.87], [6.434, 1.743, 2.695], [9.188, 6.971, 8.961], [1.818, 1.896, 3.742], [7.89, 4.154, 7.81], [9.68, 7.801, 1.618], [5.989, 6.638, 2.495], [4.468, 9.956, 7.4], [3.883, 10.274, 3.781], [7.33, 9.116, 5.962], [10.108, 7.559, 6.559], [2.852, 7.851, 2.679], [3.294, 2.636, 3.484], [1.503, 7.506, 3.488], [5.874, 4.404, 4.613], [9.271, 1.92, 4.571], [4.501, 0.58, 10.461], [0.53, 3.441, 6.614], [4.889, 6.319, 7.868], [8.959, 0.012, 1.164], [7.344, 5.8, 10.546], [7.867, 1.178, 9.183], [5.959, 7.148, 7.919], [9.394, 1.656, 8.785], [0.172, 4.607, 4.028], [9.522, 9.218, 4.0], [1.487, 7.672, 10.311], [3.903, 9.842, 0.516], [7.708, 10.406, 5.817], [4.393, 6.563, 0.081], [3.547, 2.515, 8.219], [4.647, 3.519, 8.732], [2.095, 5.018, 8.965], [0.154, 10.514, 6.571], [6.692, 1.231, 8.153], [9.556, 1.4, 1.434], [7.979, 6.139, 4.925], [2.046, 2.495, 0.542], [3.024, 4.686, 5.985], [8.4, 2.574, 5.731], [5.13, 3.819, 1.411], [1.293, 10.122, 1.713], [9.715, 6.358, 2.135], [1.447, 10.244, 6.191]], "Si": [[2.759, 6.776, 0.988], [4.062, 5.281, 9.189], [1.986, 9.493, 10.552], [7.527, 4.386, 5.874], [3.755, 6.447, 6.401], [0.988, 1.345, 1.844], [3.979, 1.152, 6.707], [5.504, 10.522, 8.91], [8.099, 10.203, 10.174], [9.065, 5.328, 3.63], [3.235, 3.562, 1.8], [6.151, 6.215, 4.317], [10.585, 0.124, 8.549], [0.292, 8.79, 2.763], [0.365, 2.828, 4.642], [9.394, 2.944, 7.327], [5.17, 8.419, 0.444], [6.913, 1.4, 6.277], [7.265, 7.37, 9.306], [8.696, 7.889, 5.381], [10.172, 7.948, 10.43], [0.818, 5.789, 2.747], [6.317, 3.646, 2.918], [8.613, 5.177, 9.229], [2.941, 1.465, 9.72], [2.476, 0.463, 4.886], [5.679, 8.514, 6.586], [1.14, 7.338, 5.649], [4.906, 1.259, 3.769], [4.413, 8.393, 3.681], [5.731, 5.565, 0.908], [3.03, 9.749, 2.196], [8.425, 2.146, 2.843], [1.233, 4.24, 10.586], [6.443, 3.056, 8.697], [4.252, 3.544, 5.023], [1.438, 6.815, 8.558], [5.848, 2.027, 0.816], [8.564, 9.196, 2.326], [9.44, 0.076, 5.169], [2.623, 9.517, 7.519], [1.114, 5.015, 5.603], [2.23, 3.753, 7.516], [8.742, 5.138, 1.107], [9.202, 2.514, 10.499]]}}, "structure_relaxed_by_dft": {"cubic_cell_side_angstrom": 10.631, "positions_angstrom": {"C": [[2.373, 7.614, 7.086], [4.916, 7.403, 5.205], [7.327, 2.353, 10.244], [2.035, 5.099, 1.48], [8.159, 4.016, 2.548], [6.513, 9.099, 9.896], [5.196, 1.867, 5.56], [9.875, 4.269, 10.43], [5.594, 7.953, 2.26], [9.725, 9.732, 10.106], [1.809, 10.585, 9.081], [10.221, 7.193, 7.874], [6.447, 1.717, 2.686], [9.194, 7.024, 8.974], [1.82, 1.896, 3.74], [7.9, 4.16, 7.795], [9.698, 7.744, 1.623], [6.0, 6.662, 2.495], [4.439, 9.962, 7.396], [3.874, 10.257, 3.808], [7.296, 9.134, 5.919], [10.095, 7.573, 6.558], [2.864, 7.821, 2.685], [3.307, 2.623, 3.483], [1.516, 7.476, 3.513], [5.887, 4.397, 4.618], [9.272, 1.916, 4.545], [4.483, 0.583, 10.454], [0.527, 3.435, 6.615], [4.885, 6.33, 7.869], [9.176, 10.564, 0.944], [7.364, 5.821, 10.546], [7.841, 1.192, 9.179], [5.98, 7.15, 7.908], [9.379, 1.663, 8.789], [0.172, 4.587, 4.033], [9.506, 9.24, 3.987], [1.481, 7.674, 10.316], [3.891, 9.846, 0.508], [7.683, 10.428, 5.771], [4.389, 6.572, 0.079], [3.53, 2.492, 8.225], [4.65, 3.534, 8.737], [2.088, 5.021, 8.954], [0.103, 10.51, 6.624], [6.671, 1.247, 8.14], [9.618, 1.383, 1.367], [7.98, 6.129, 4.927], [2.054, 2.49, 0.531], [3.022, 4.689, 5.975], [8.403, 2.586, 5.712], [5.146, 3.83, 1.424], [1.318, 10.115, 1.742], [9.719, 6.333, 2.158], [1.404, 10.262, 6.231]], "Si": [[2.759, 6.764, 0.996], [4.064, 5.273, 9.163], [1.994, 9.488, 10.569], [7.521, 4.373, 5.867], [3.758, 6.448, 6.408], [0.997, 1.359, 1.828], [3.955, 1.168, 6.718], [5.461, 10.552, 8.891], [7.97, 10.21, 10.147], [9.07, 5.304, 3.639], [3.246, 3.544, 1.793], [6.165, 6.209, 4.323], [10.554, 0.146, 8.641], [0.377, 8.798, 2.823], [0.362, 2.813, 4.639], [9.376, 2.942, 7.323], [5.133, 8.41, 0.434], [6.897, 1.412, 6.274], [7.245, 7.38, 9.308], [8.666, 7.882, 5.394], [10.169, 7.948, 10.447], [0.817, 5.747, 2.741], [6.332, 3.63, 2.92], [8.625, 5.194, 9.213], [2.928, 1.47, 9.719], [2.451, 0.467, 4.896], [5.666, 8.52, 6.582], [1.142, 7.302, 5.663], [4.899, 1.244, 3.768], [4.402, 8.376, 3.704], [5.75, 5.567, 0.89], [3.048, 9.741, 2.203], [8.452, 2.108, 2.794], [1.244, 4.232, 10.574], [6.426, 3.067, 8.697], [4.251, 3.545, 5.022], [1.439, 6.808, 8.562], [5.839, 2.036, 0.803], [8.785, 9.225, 2.228], [9.428, 0.103, 5.182], [2.598, 9.508, 7.536], [1.124, 4.992, 5.599], [2.235, 3.737, 7.514], [8.756, 5.121, 1.097], [9.198, 2.532, 10.487]]}}, "run_times": ["melt and quenches on learned NEPs in LAMMPS, and an anneal on PET-MAD-S 1.6, 6 runs (100 atoms): 4,954 to 5,126 s each on 4 vCPUs (AMD EPYC).", "r²SCAN+rVV10 relaxation in VASP, 5 runs (100 atoms): 253 to 1,039 s each on 16 vCPUs (AMD EPYC, Intel Xeon).", "r²SCAN response to a field in VASP, 3 runs (100 atoms): 652 to 1,876 s each on 16 vCPUs (AMD EPYC, Intel Xeon).", "r²SCAN+rVV10 force constants in VASP, 3 runs (100 atoms): 377 to 487 s each on 16 vCPUs (AMD EPYC, Intel Xeon).", "r²SCAN+rVV10 elastic constants in VASP, 5 runs (100 atoms): 421 to 759 s each on 16 vCPUs (AMD EPYC, Intel Xeon).", "HSE06 levels in VASP, 4 runs (100 atoms): 78 to 655 s each on 16 vCPUs (AMD EPYC, Intel Xeon).", "r²SCAN optical spectrum in VASP, 4 runs (100 atoms): 250 to 779 s each on 16 vCPUs (AMD EPYC, Intel Xeon).", "r²SCAN response to a field in VASP, with no result: 142 s on 16 vCPUs (AMD EPYC)."]}